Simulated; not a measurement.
{"material": "Pca2₁ ZrO₂(210) on P6₃/mmc Ti(0001)", "what": "A dielectric film's permittivity, and the inverse capacitance of its ideal interface, calculated in r²SCAN+rVV10", "check_against_measurements": "The interface capacitance from this method failed its check against measurements, so it is only an ideal, abrupt interface's and shouldn't be taken for a real device's. On six measured capacitors it did worse than guessing, being about 60 m²/F too low for two of amorphous Al₂O₃, for which sapphire stood in, and from 7 too low to 9 too high for the others. The permittivities were far better than guessing, but also missed the bars that were set beforehand: the static one through a few crystals with soft modes, and the electronic one narrowly.", "cell": {"method": "Both lattices are from r²SCAN+rVV10 in VASP, and the electrode is strained to fit the film. This is the pair's smallest fit, whose faces needn't be those that would grow. The learned potential PET-MAD, with D3's dispersion, relaxed 32 placings and chose the endings and how the two lie. r²SCAN+rVV10 in our DFT code then relaxed the stack to 0.01 eV/Å, within any symmetry that it nearly had, and with the electrode's last 3 Å held where that potential left it. The DFT runs have no spin. It wasn't searched for unstable modes, and nothing tests whether the two would react.", "film": {"bulk_lattice_lengths_A": [5.272, 5.064, 5.085], "atoms": 108, "thickness_between_outer_atoms_A": 20.9, "plane_at_the_interface_before_relaxing": "2 O and 2 Zr"}, "electrode": {"bulk_lattice_lengths_A": [2.93, 2.93, 4.638], "atoms": 40, "thickness_between_outer_atoms_A": 9.7, "plane_at_the_interface_before_relaxing": "8 Ti", "strain_in_the_plane": "+0.2% and −2.6%"}, "shortest_distance_across": "1.99 Å, from the electrode's Ti to the film's O"}, "definitions": "The permittivity is along the film's normal. For a film of thickness t, 1/C per area is t/(ε ε₀) plus this one interface's inverse capacitance, and a capacitor's other interface adds its own. t counts from where the film would begin if all its atoms had the density of its middle, and each Å by which that plane is moved into the film adds 11.29/ε m²/F. A negative value only means that the film acts thinner than t. The added oxide thickness is the same quantity in Å of SiO₂. The electrode's imperfect screening is included. A small part of that, the Fermi level's rise within its bands, was worked out from its levels outside the program. Here t counts from 0.71 Å above the electrode's highest atom. Our DFT code's own output counts t from the input's dielectric_boundary, midway between the two sides, and lacks that small part, so it prints another value.", "with_relaxed_ions": {"method": "r²SCAN+rVV10, on 5×3 k-points with 0.15 eV of Gaussian smearing. A charged sheet over the film draws in 3×10¹² electrons per cm², and the values come from a straight line through the potential's change in the film. The ions relax in its field, at 0 K, with the film free along its normal and in shear but clamped in its plane. Constant forces cancel those that the first relaxation left.", "program": "Our DFT code (PAW, 500 eV)", "known_error": "The permittivity was a median of 4% from measurements at room temperature, on 39 crystals, but four of the five measured above 30 came out 18 to 110% too high. The inverse capacitance failed its check, and in trials on about 40 stacks a thicker film, a tighter relaxation or an electrode's finer k-mesh moved it by up to 0.8 m²/F, but for one that then fell into another structure.", "warnings": ["Some of these results are doubtful; see the notes after them."], "errors_from_the_lines_bend_and_any_leak_alone": {"permittivity": 0.8, "inverse_capacitance_m2_per_F": 0.2}, "static_permittivity": 22.8, "inverse_interface_capacitance_m2_per_F": -0.6, "added_oxide_thickness_A": -0.2, "notes_on_the_results": {"warnings": ["The gate stack's results may be inaccurate because the permittivity varies by 3.3% near the middle of the film. Use a thicker film of one material."]}}, "with_frozen_ions": {"method": "r²SCAN+rVV10, on 5×3 k-points with 0.15 eV of Gaussian smearing. A charged sheet over the film draws in 3×10¹² electrons per cm², and the values come from a straight line through the potential's change in the film. The ions are frozen.", "program": "Our DFT code (PAW, 500 eV)", "known_error": "The permittivity was 5% too high on average, against 36 measured crystals. This inverse capacitance wasn't compared with measurements. A k-mesh twice as fine moved it by up to 0.3 m²/F on ten electrodes. VASP repeated it within 0.5 on five of the six stacks that had a value in both codes.", "errors_from_the_lines_bend_and_any_leak_alone": {"permittivity": 0.04, "inverse_capacitance_m2_per_F": 0.2}, "electronic_permittivity": 5.01, "inverse_interface_capacitance_m2_per_F": -3.8, "added_oxide_thickness_A": -1.3}, "bulk_crystal": {"method": "The dielectric response of the film's bulk crystal in r²SCAN+rVV10, along the film's normal, at 0 K and in a fixed cell", "program": "our DFT code", "known_error": "Against measurements, the electronic value was 5% too high on average (41 crystals). The static one was a median of 5% off (43), but up to 60% too high where a mode is soft, and over three times too high in rutile.", "pressure_at_this_lattice_GPa": -0.3, "static_permittivity": 22.7, "electronic_permittivity": 5.02}, "structure": {"about": "As relaxed above. The first 108 atoms are the film's.", "cell_in_the_plane_A": [[5.085, 0.0], [0.0, 11.418]], "symbols": "O Zr Zr O O O O O O Zr Zr O O Zr Zr O O O O O O Zr Zr O O Zr Zr O O O O O O Zr Zr O O Zr Zr O O O O O O Zr Zr O O Zr Zr O O O O O O Zr Zr O O Zr Zr O O O O O O Zr Zr O O Zr Zr O O O O O O Zr Zr O O Zr Zr O O O O O O Zr Zr O O Zr Zr O O O O O O Zr Zr O Ti Ti Ti Ti Ti Ti Ti Ti Ti Ti Ti Ti Ti Ti Ti Ti Ti Ti Ti Ti Ti Ti Ti Ti Ti Ti Ti Ti Ti Ti Ti Ti Ti Ti Ti Ti Ti Ti Ti Ti", "positions_A": "0.99 2.09 37.23; 2.14 0.72 36.43; 0.21 6.39 36.60; 1.25 7.92 37.26; 1.42 4.79 36.46; 4.02 4.65 36.28; 0.97 10.53 36.27; 3.49 10.45 36.15; 3.56 7.14 35.85; 2.31 8.83 35.81; 0.18 3.15 35.73; 3.57 1.85 35.53; 1.03 6.71 34.79; 2.71 5.28 34.86; 4.92 10.79 34.57; 1.06 1.25 34.72; 1.19 9.20 34.12; 3.75 9.10 33.89; 1.40 3.78 34.04; 3.95 3.71 33.83; 3.27 11.57 33.49; 2.68 2.09 33.49; 5.08 7.61 33.18; 3.38 6.39 33.21; 0.71 11.02 32.49; 2.50 9.88 32.39; 0.09 3.98 32.15; 0.80 5.88 32.16; 1.34 2.27 31.87; 3.89 2.19 31.65; 1.28 8.31 31.64; 3.83 8.20 31.44; 3.34 4.60 31.19; 2.60 6.50 31.19; 0.06 0.65 30.90; 3.30 10.95 30.86; 0.80 4.05 30.11; 2.61 2.90 30.08; 0.05 8.45 29.79; 0.78 10.36 29.81; 1.32 6.75 29.50; 3.86 6.66 29.29; 1.32 1.39 29.33; 3.86 1.29 29.13; 3.32 9.11 28.83; 2.60 11.01 28.83; 0.06 5.15 28.56; 3.33 4.00 28.53; 0.78 8.54 27.76; 2.60 7.40 27.73; 0.06 1.54 27.47; 0.79 3.44 27.46; 1.32 11.26 27.16; 3.87 11.16 26.96; 1.32 5.88 26.99; 3.86 5.77 26.79; 3.34 2.18 26.49; 2.60 4.07 26.50; 0.05 9.63 26.20; 3.33 8.48 26.17; 0.80 1.63 25.44; 2.60 0.45 25.40; 0.06 6.04 25.13; 0.81 7.93 25.12; 1.31 4.33 24.83; 3.86 4.23 24.61; 1.32 10.38 24.66; 3.86 10.25 24.42; 3.37 6.69 24.11; 2.59 8.58 24.11; 0.07 2.70 23.89; 3.37 1.53 23.84; 0.82 6.14 23.13; 2.59 4.95 23.08; 0.08 10.53 22.75; 0.85 1.02 22.83; 1.30 8.88 22.49; 3.83 8.74 22.18; 1.34 3.41 22.33; 3.87 3.30 22.07; 3.45 11.18 21.71; 2.62 1.58 21.83; 5.06 7.18 21.58; 3.31 5.95 21.48; 0.98 10.83 20.84; 2.56 9.54 20.59; 0.18 3.52 20.49; 0.81 5.45 20.63; 1.51 1.92 20.06; 4.06 1.82 19.85; 1.32 7.89 20.17; 3.86 7.55 19.59; 3.78 4.41 19.13; 2.42 6.04 19.53; 0.30 0.32 19.02; 4.01 10.21 19.13; 1.31 3.98 18.64; 2.79 2.56 18.33; 0.17 8.46 18.27; 1.56 9.93 18.65; 1.15 6.60 17.91; 3.62 6.14 16.31; 1.52 1.06 17.43; 4.02 1.00 17.28; 3.73 8.59 16.92; 2.91 10.55 17.14; 5.06 4.95 17.40; 3.69 3.44 16.52; 5.08 0.51 6.00; 4.18 10.50 8.19; 0.05 0.54 10.53; 4.49 10.52 12.79; 5.29 0.55 15.74; 5.08 3.36 6.00; 4.18 1.94 8.19; 0.06 3.32 10.59; 4.08 1.79 12.99; 5.14 3.35 15.00; 2.54 1.94 6.00; 1.64 0.51 8.19; 2.61 1.97 10.58; 1.52 0.77 12.91; 2.70 1.78 15.56; 5.08 6.22 6.00; 4.18 4.79 8.19; 0.07 6.28 10.61; 4.20 4.75 12.80; -0.05 6.30 14.88; 2.54 4.79 6.00; 1.64 3.37 8.19; 2.55 4.80 10.55; 1.81 3.40 12.94; 2.59 4.74 15.30; 5.08 9.07 6.00; 4.18 7.65 8.19; 0.00 9.07 10.50; 4.07 7.82 12.94; 5.02 9.27 15.28; 2.54 7.65 6.00; 1.64 6.22 8.19; 2.59 7.62 10.55; 1.85 6.15 12.97; 2.54 7.72 15.58; 2.54 10.50 6.00; 1.64 9.08 8.19; 2.55 10.53 10.78; 1.52 8.83 12.82; 2.50 10.54 14.51"}, "run_times": ["structure search with the learned potential PET-MAD and D3 (148 atoms): 324 s on 16 vCPUs (Intel Xeon).", "r²SCAN+rVV10 relaxation of the stack in our DFT code (148 atoms): 1,143 s on 32 vCPUs (AMD EPYC).", "r²SCAN+rVV10 gating of the stack with frozen ions in our DFT code (148 atoms): 703 s on 32 vCPUs (AMD EPYC).", "r²SCAN+rVV10 gating of the stack with relaxed ions in our DFT code (148 atoms): 1,444 s on 60 vCPUs (AMD EPYC).", "r²SCAN+rVV10 dielectric response of the bulk crystal in our DFT code (12 atoms): 41 s on 16 vCPUs (AMD EPYC)."]}